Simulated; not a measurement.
{"formula": "Ga2V4O9", "space_group": "C2/c", "property": "orbital make-up of the electronic states", "method": {"name": "r²SCAN+U (U = 1 eV on V), with Löwdin's projections of the states", "program": "our DFT code", "known_error": "In our tests on eleven compounds of Cr to Ni, VASP's U, which acts on other orbitals than our DFT code's, gave the d states 1 to 9 points more of the valence edge, in one made the lowest empty state another band's, and moved the d states' centre up by up to 0.4 eV and the anion's p down by up to 0.6 in the five where those were compared, while another choice of orbitals often changes a share by 10 to 60% of itself."}, "notes": ["Our DFT code projects the states on free atoms' orbitals, made orthogonal by Löwdin's method, and our own script averages over energy, so counts and shares are approximate.", "A shell's centre is the mean energy of the middle 80% of its filled states, over all its element's atoms, and its marks are the means around their 10% and 90% points. Its count includes its share of the bonds, so a formally empty shell has one too.", "What a shell has below the lowest energy that is counted, as in the 2s bands of N, O and F, is left out, so its count can be short.", "Energies are from the valence-band top, and states are counted down to −12 eV, or −17 for Ga 4s. A shell may have gaps between its marks, so its centre is a mean and needn't be a level. Weight in a distant band can pull a mark far out, and the centre too.", "The U lowers the filled states of the shell that it acts on and raises the empty ones, so these figures depend on its size.", "The shares of the highest filled and the lowest empty state are means over any states that are degenerate with them. Those within 0.3 eV can differ, since a flatter band nearby can outweigh that state.", "The rest of the states lies in shells that aren't named, such as most elements' outer s, or in no orbital, as between the atoms. Most metals' empty p shells aren't projected on, so their neighbours' counts and shares take in part of that weight.", "The remaining notes are on the crystal's structure and ground state.", "In our tests on oxides, the gap in r²SCAN with a U missed measured ones by 0.5 eV on average, and was about as often too wide as too narrow.", "r²SCAN+U can choose the wrong magnetic order, or give one to a crystal that really has none.", "With a U, an order of the d orbitals can distort a crystal far more than it really does."], "caution": "The crystal's structure or ground state is in some doubt; see the notes after the results.", "values": {"filled_shells": {"Ga 4s": {"electrons_per_atom": 0.5, "centre_eV": -7.67, "lower_mark_eV": -8.2, "upper_mark_eV": -3.4}, "Ga 4p": {"electrons_per_atom": 0.7, "centre_eV": -5.88, "lower_mark_eV": -6.9, "upper_mark_eV": -3.6}, "V 3d": {"electrons_per_atom": 3.1, "centre_eV": -2.43, "lower_mark_eV": -6.2, "upper_mark_eV": -0.2}, "O 2p": {"electrons_per_atom": 5.0, "centre_eV": -4.51, "lower_mark_eV": -6.9, "upper_mark_eV": -2.8}}, "shares_within_0.3_eV_of_the_valence_band_top_percent": {"V 3d": 78, "O 2p": 19, "Ga 4s": 1, "Ga 4p": 1, "the rest": 2}, "shares_within_0.3_eV_of_the_conduction_band_bottom_percent": {"V 3d": 83, "O 2p": 14, "Ga 4s": 1, "the rest": 2}, "shares_of_the_highest_filled_state_percent": {"V 3d": 76, "O 2p": 22, "Ga 4p": 1, "the rest": 2}, "shares_of_the_lowest_empty_state_percent": {"V 3d": 83, "O 2p": 13, "Ga 4s": 1, "Ga 4p": 1, "the rest": 2}}, "structure": {"cell": {"a": 8.75, "b": 5.021, "c": 13.68, "beta": 90.66}, "sites": [["Ga", "8f", 0.0005, 0.0048, 0.1468], ["V", "8f", 0.1652, 0.4918, 0.8135], ["V", "8f", 0.1646, 0.4995, 0.517], ["O", "4e", 0, 0.3004, 0.25], ["O", "8f", 0.0105, 0.3384, 0.9156], ["O", "8f", 0.1514, 0.1473, 0.7529], ["O", "8f", 0.1656, 0.2014, 0.4157], ["O", "8f", 0.179, 0.1506, 0.0842]], "relaxed_in": "r²SCAN+U (U = 1 eV on V)", "starting_structure": "a calculated one from the Alexandria database"}, "ground_state": {"method": "r²SCAN+U", "program": "our DFT code", "energy_above_hull_meV_per_atom": 34, "magnetic_order": "antiferromagnetic"}, "notes_on_the_results": {"notes": ["The remaining notes are on the crystal's structure and ground state.", "The crystal's relaxation began in space group P-3c1 with 30 atoms in the primitive cell, and didn't keep that symmetry.", "Against the structure on which the magnetic orders were first compared, the lowest one's relaxation shifts atoms by up to 0.05 Å.", "The electrons with a U may settle in several states, and this is the lowest that a search found in this cell."]}, "run_times": {"this_property": ["Our DFT code, r²SCAN+U single point with density of states (60 atoms, 72 k-points, 308-point k-mesh for the density of states, spin-polarised): 5.7 min on 16 vCPUs (AMD EPYC)."]}}